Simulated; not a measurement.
{"formula": "MgZr2Pd2", "space_group": "P4/mbm", "property": "orbital make-up of the electronic states", "method": {"name": "r²SCAN, with Löwdin's projections of the states", "program": "our DFT code", "known_error": "In our tests on 61 crystals, our DFT code and VASP agreed within 0.05 eV on a centre and 1 point on a share nine times in ten, but another choice of orbitals often changes a share by 10 to 60% of itself, and typically moves a centre by 0.1 eV, or by 0.3 for an early metal's d and 0.7 for a metal's p."}, "notes": ["Our DFT code projects the states on free atoms' orbitals, made orthogonal by Löwdin's method, and our own script averages over energy, so counts and shares are approximate.", "A shell's centre is the mean energy of the middle 80% of its filled states, over all its element's atoms, and its marks are the means around their 10% and 90% points. Its count includes its share of the bonds, so a formally empty shell has one too.", "Energies are from the Fermi level, and states are counted down to −12 eV, or −17 for Zr 4d. A shell may have gaps between its marks, so its centre is a mean and needn't be a level. Weight in a distant band can pull a mark far out, and the centre too.", "Densities of states are of both spins, and are converged to about 5%, except beside narrow peaks and in dips. Those at the Fermi level are averaged over about 0.1 eV, so beside a steep edge they take in its tail.", "The rest of the states lies in shells that aren't named, such as most elements' outer s, or in no orbital, as between the atoms. Most metals' empty p shells aren't projected on, so their neighbours' counts and shares take in part of that weight."], "structure": {"cell": {"a": 7.61, "c": 3.341}, "sites": [["Mg", "2a", 0, 0, 0], ["Zr", "4h", 0.1689, 0.6689, 0.5], ["Pd", "4g", 0.3703, 0.8703, 0]], "relaxed_in": "r²SCAN", "starting_structure": "a calculated one from the Alexandria database"}, "values": {"filled_shells": {"Zr 4d": {"electrons_per_atom": 3.1, "centre_eV": -2.08, "lower_mark_eV": -4.7, "upper_mark_eV": -0.2}, "Pd 4d": {"electrons_per_atom": 9.2, "centre_eV": -3.9, "lower_mark_eV": -4.9, "upper_mark_eV": -2.7}}, "states_at_the_fermi_level_per_eV_per_atom": 0.57, "mean_states_per_eV_per_atom_in_ranges_from_the_fermi_level": {"−1.5 to 0 eV": 0.62, "−0.3 to 0 eV": 0.83, "0 to 0.3 eV": 0.44, "0 to 1.5 eV": 0.68}, "shares_at_the_fermi_level_percent": {"Zr 4d": 69, "Pd 4d": 8, "the rest": 22}, "states_at_the_fermi_level_per_eV_per_atom_of_its_element": {"Zr 4d": 0.99, "Pd 4d": 0.12}}, "ground_state": {"method": "r²SCAN", "program": "our DFT code", "energy_above_hull_meV_per_atom": 0, "magnetic_order": "none"}, "notes_on_the_results": {"notes": ["Within 1.5 eV of the Fermi level the density of states, per eV and atom and averaged over about 0.1 eV, is highest (1.04) at +1.00 eV. Within 1.5 eV of the Fermi level it is lowest (0.32) at −1.05 eV."]}, "run_times": {"this_property": ["Our DFT code, r²SCAN single point with density of states (10 atoms, 275 k-points, 1,620-point k-mesh for the density of states): 12 s on 16 vCPUs (AMD EPYC)."]}}